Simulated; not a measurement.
{"fragment": "Mo(CH2CHCH2)(CO)", "formula": "MoC4H5O", "face": "Mo(110)", "about": "Part of a network of reactions for the thermal atomic layer deposition of Mo on itself. The slab was cut from the crystal at rev-vdW-DF2's lattice (a = 3.149 Å), and is 6.7 Å thick, with its lowest 50% of atoms held. In rev-vdW-DF2's tests of this slab with Cl, CO and an adatom, a finer k-mesh than the energies' moved an energy of adsorption by up to 0.03 eV (1.5%), a wider cell (where the site was the same) by 0.02 eV (0.8%), and more held layers by 0.02 eV (0.9%), where the percentages are of those energies' mean size. ", "method": "Plane-wave PAW DFT. rev-vdW-DF2 made the structures and vibrations, from starts that learned potentials proposed, and r²SCAN+rVV10, optB88-vdW and RPBE are single points on those structures. optB88-vdW is close kin to rev-vdW-DF2, so their agreement shows little, and RPBE has no dispersion, so it binds large fragments too weakly. A star marks what is adsorbed. Each fragment is alone in its cell on a clean face, where a film that grows is crowded and rough. Energies are electronic, with no zero-point energy unless they say so. The slab is Mo64, with its lowest 32 atoms held, in a cell of 1.12 nm² by 25 Å, with a dipole correction. Its k-mesh is 2×2 shifted for structures and 3×3 for energies, which are extrapolated from a Gaussian smearing of 0.2 eV. Each energy had a search for lower electronic states. rev-vdW-DF2's also tested for a magnet, and the other methods have spin only where it found one. Free molecules and solids were relaxed in rev-vdW-DF2 too, in cells and meshes of their own, and each method has one cutoff for them and the slab. Atoms count as bonded within 1.22 times the sum of their covalent radii plus 0.1 Å, and hollows of different stacking aren't told apart. Wavenumbers are with the slab held still, so by the reduced mass the stretch of a bond to one of its atoms is too low, by up to about half where that atom is much the lighter.", "search": "The learned potential PET-MAD relaxed 112 starts, which were made by docking it at random sites. It then tried 96 changes to the lowest. Another learned potential relaxed 144 more starts. DFT relaxed 5 of the proposed structures.", "known_errors": ["Against 9 binding energies of H, O and small molecules on Ru, Rh and Ir, derived from measurements, the mean absolute error was 0.33 eV (29% of the mean size) in rev-vdW-DF2, 0.49 (43%) in r²SCAN+rVV10, 0.33 (29%) in optB88-vdW and 0.29 (25%) in RPBE. In rev-vdW-DF2, all of them were too strong. RPBE's error is mostly that of NH₃ and two alkanes, which it binds too weakly or not at all. In rev-vdW-DF2, 7 differences between them of over 0.2 eV (0.61 on average) were 25% off, and 100% had the right sign. So rev-vdW-DF2 missed our pass mark (0.2 eV and 25%, with differences under 50% off and 85% right in sign). Trends between faces are barely tested. No measured case had a halogen, a precursor or a large ligand, or was on Mo or a compound.", "In all 26 whole reactions that were checked against tabulated enthalpies (of metal halides, carbonyls and RuO₄), all four methods put the way from the gaseous precursor to the film too far uphill, by a mean 1.6 to 1.9 eV a molecule (47% to 57% of the mean size). Their spread doesn't show this error, and how it's shared among the steps is unknown.", "A random 75 early fragments were searched again, about three times as hard and from another seed. In rev-vdW-DF2 that found a state over 0.1 eV lower (3% of a mean formation energy) in 6 of them, by at most 0.8 eV. The larger ones among them had had about 50 to 65 starts on PET-MAD, where later ones have 112."], "first_starts_that_became_something_else_on_PET-MAD": {"Mo(CH2CHCH)(CO)* + H*": 1, "MoH(CH2CCH2)(CO)*": 1, "Mo(CO)* + CH2CHCH2*": 1, "Mo(CH2CHCH2)* + CO*": 1}, "formation_energy_eV": {"reaction": "Mo(solid) + 4 CH4(g) + H2O(g) → Mo(CH2CHCH2)(CO)* + 6.5 H2(g)", "rev-vdW-DF2": 2.56, "r²SCAN+rVV10": 2.85, "optB88-vdW": 2.54, "RPBE": 4.22, "range": "1.68 eV, 55% of their mean size (0.31 eV without RPBE)", "signs": "agree"}, "in_rev-vdW-DF2": {"bonded": "Mo to 4 Mo; C to 1 Mo; C to 3 Mo (×2); H to 1 Mo (×2); O to 1 Mo", "bonds_to_the_slab_Å": {"Mo1–Mo(s)": [2.46, 2.56, 2.86, 2.96], "C5–Mo(s)": [2.39], "C7–Mo(s)": [2.31, 2.35, 2.43], "H8–Mo(s)": [2.13], "H9–Mo(s)": [2.11], "C10–Mo(s)": [2.15, 2.31, 2.31], "O11–Mo(s)": [2.06]}, "own_bonds_Å": {"Mo1–C2": 2.14, "Mo1–C5": 2.45, "C2–C5": 1.46, "C5–C7": 1.5, "C7–H9": 1.14, "Mo1–C10": 2.09, "C10–O11": 1.32}, "bader_charge_e": -1.54, "bader_charges_e": {"Mo1": 0.61, "C2": -0.3, "C5": -0.23, "C7": -0.46, "C10": -0.19, "O11": -1.05}, "work_function_eV": {"clean": 4.84, "with_it": 4.42}, "d_band_centre_of_the_bonded_atoms_when_clean_eV": -0.21, "largest_move_of_a_slab_atom_Å": 0.22, "wavenumbers_cm-1": "99 135 148 149 192 243 250 280 336 348 376 393 457 484 510 532 657 762 857 880 1005 1068 1122 1132 1163 1263 1299 1374 2506 2570 2967 3001 3046", "poses_and_their_eV_above_it_on_the_structures_mesh": [["Mo to 4 Mo; C to 1 Mo; C to 3 Mo (×2); H to 1 Mo (×2); O to 1 Mo", 0.0], ["Mo to 4 Mo; C to 1 Mo; C to 2 Mo (×2); H to 1 Mo; C to 3 Mo; O to 1 Mo", 0.02], ["Mo to 4 Mo; C to 1 Mo; C to 3 Mo (×2); H to 1 Mo (×2); O to 2 Mo", 0.03], ["Mo to 4 Mo; C to 1 Mo; C to 2 Mo; C to 3 Mo (×2); H to 1 Mo; O to 1 Mo", 0.11]], "structure_Å": "Mo1 0.00 0.00 1.96; C2 -0.52 1.43 3.46; H3 0.26 2.18 3.61; H4 -0.82 0.91 4.38; C5 -1.60 1.77 2.54; H6 -2.60 1.43 2.84; C7 -1.58 3.05 1.77; H8 -2.45 3.70 2.11; H9 -0.64 3.63 2.07; C10 0.47 -2.00 1.57; O11 0.36 -3.19 2.13; Mo(s) 1.84 -1.33 0.05; Mo(s) 0.95 1.24 0.06; Mo(s) -1.04 -1.26 -0.02; Mo(s) -1.82 1.32 0.20; Mo(s) -0.02 3.81 0.06; Mo(s) -2.83 3.89 0.01; Mo(s) -0.02 -3.80 0.21"}, "run_times": ["a search for a fragment's poses with the learned potential PET-MAD (75 atoms): 554 s on 16 vCPUs (AMD EPYC).", "relaxations with a learned potential, and not DFT (75 atoms): 40 s on one shared H100.", "rev-vdW-DF2 relaxation of a slab, 6 runs (64 to 75 atoms): 29 to 320 s each on 16 vCPUs (AMD EPYC).", "rev-vdW-DF2 single point on a slab, with a search for lower electronic states, 4 runs (64 to 75 atoms): 20 to 495 s each on 16 vCPUs (AMD EPYC).", "r²SCAN+rVV10 single point on a slab, with a search for lower electronic states, 2 runs (64 to 75 atoms): 166 to 230 s each on 16 vCPUs (AMD EPYC).", "optB88-vdW single point on a slab, with a search for lower electronic states, 2 runs (64 to 75 atoms): 41 to 67 s each on 16 vCPUs (AMD EPYC).", "RPBE single point on a slab, with a search for lower electronic states, 2 runs (64 to 75 atoms): 45 to 73 s each on 16 vCPUs (AMD EPYC).", "rev-vdW-DF2 force constants of an adsorbate by finite differences in the DFT code, 2 runs (75 atoms): 562 to 858 s each on 16 vCPUs (AMD EPYC)."]}